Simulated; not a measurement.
{"formula": "MgCdS2", "space_group": "C2/m", "property": "elastic stiffness", "method": {"name": "r²SCAN, from the stresses under strains of about 1% with the atoms relaxed, at 0 K", "program": "dft", "known_error": "In our tests of r²SCAN on semiconductors and insulators without moments, the bulk modulus was typically 6% from the measured one (167 crystals), and the shear modulus 4%, mostly too high (57)."}, "notes": ["The constants are the independent ones, in Voigt's notation, with x along a and y in the plane of a and b.", "The first three moduli are a polycrystal's, as Hill's means of Reuss's and Voigt's bounds, and they give the sound speeds and the Debye temperature. The hydrostatic bulk modulus is a single crystal's, in the limit of zero pressure. The minimum conductivity is Cahill's estimate of what vibrations alone would carry in the same solid fully disordered, at high temperature, and isn't the crystal's.", "An elastically stable crystal can still have unstable vibrations.", "The remaining notes are on the crystal's structure and ground state.", "The gap in r²SCAN is typically 20 to 30% too narrow, by our tests."], "caution": "The crystal's structure or ground state is in some doubt; see the notes after the results.", "values": {"bulk_modulus_GPa": 63.5, "shear_modulus_GPa": 19.9, "young_modulus_GPa": 54.1, "poisson_ratio": 0.36, "elastically_stable": true, "elastic_constants_GPa": {"C11": 93.9, "C12": 48.8, "C13": 35.9, "C22": 95.3, "C23": 62.7, "C33": 94.4, "C44": 17.1, "C55": 24.7, "C66": 23.1, "C15": -0.3, "C25": -13.4, "C35": -1.4, "C46": 8.4}, "density_g_per_cm3": 3.67, "hydrostatic_bulk_modulus_GPa": 62.7, "bulk_modulus_bounds_GPa": [62.7, 64.3], "shear_modulus_bounds_GPa": [17.8, 22.1], "universal_anisotropy_index": 1.2, "bulk_over_shear_modulus": 3.18, "young_moduli_along_x_y_z_GPa": [67.0, 39.5, 50.7], "linear_compressibilities_along_x_y_z_per_TPa": [6.54, 3.79, 5.63], "longitudinal_sound_speed_km_per_s": 4.95, "transverse_sound_speed_km_per_s": 2.33, "mean_sound_speed_km_per_s": 2.62, "debye_temperature_K": 276, "minimum_lattice_thermal_conductivity_W_per_m_K": 0.67}, "structure": {"cell": {"a": 13.36, "b": 4.352, "c": 7.514, "beta": 123.77}, "sites": [["Mg", "4i", 0.1261, 0, 0.4573], ["Cd", "4i", 0.3753, 0, 0.0395], ["S", "4i", 0.1158, 0, 0.779], ["S", "4i", 0.3664, 0, 0.6948]], "relaxed_in": "r²SCAN", "starting_structure": "a calculated one from the Alexandria database"}, "ground_state": {"method": "r²SCAN", "program": "dft", "energy_above_hull_meV_per_atom": 74, "magnetic_order": "none"}, "notes_on_the_results": {"notes": ["The remaining notes are on the crystal's structure and ground state.", "Another structure of this formula, one built by analogy in space group P-4m2, lies 56 meV per atom below the crystal."]}, "run_times": {"this_property": ["r²SCAN relaxation in a fixed cell for the elastic constants, 9 runs (8 atoms, 108 k-points): from 7 s to 15 s (both of those: 4 steps) on 16 vCPUs (Intel Xeon), summing to 1.7 min."]}}